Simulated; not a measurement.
{"formula": "LiZnAsO4·H2O", "space_group": "Pna2_1", "property": "lattice thermal conductivity", "of": {"temperature_K": 600}, "method": {"name": "the phonons' Boltzmann equation with three-phonon, four-phonon and isotope scattering, and wave-like tunnelling between branches, on forces from r²SCAN", "program": "The DFT code, phono3py 4.13 and FourPhonon 1.3, with our own scripts for the force constants", "known_error": "In our tests near 300 K, some in PBEsol, crystals that were too anharmonic for this method or had imaginary modes came out at 0.3 to 4 times the measured value."}, "notes": ["An element's sites are numbered in the order in which the structure lists them.", "Wavevectors q are in the reciprocal axes of the conventional cell.", "The remaining notes are on the crystal's structure and ground state.", "The gap in r²SCAN is typically 20 to 30% too narrow, by our tests."], "caution": "Some of these results are doubtful; see the notes after them.", "values": {"conductivity_W_per_m_K": null}, "structure": {"cell": {"a": 11.032, "b": 8.221, "c": 5.098}, "sites": [["Li", "4a", 0.1827, 0.1737, 0], ["Zn", "4a", 0.1222, 0.3685, 0.499], ["H", "4a", 0.0167, 0.9609, 0.3431], ["H", "4a", 0.035, 0.8312, 0.5677], ["As", "4a", 0.1674, 0.5828, 0.9945], ["O", "4a", 0.0182, 0.0838, 1.0028], ["O", "4a", 0.0418, 0.6842, 0.9034], ["O", "4a", 0.1639, 0.3923, 0.867], ["O", "4a", 0.183, 0.5665, 0.3239], ["O", "4a", 0.2115, 0.1803, 0.3694]], "relaxed_in": "r²SCAN", "starting_structure": "a measured one from the Crystallography Open Database"}, "ground_state": {"method": "r²SCAN", "program": "dft", "energy_above_hull_meV_per_atom": 15, "magnetic_order": "none"}, "notes_on_the_results": {"notes": ["The conductivity isn't settled, since at 600 K the calculated widths of its phonons are on average 87.2% of their frequencies, counting none as over 100%, and we trust this perturbation theory only up to 8%. Without four-phonon scattering, whose calculated rates are unsure once they are so high, the mean width would be 19.3%. The fitted force constants give no imaginary phonon.", "The solution itself came to 2.29 W/(m K), as a mean over directions. That and the figures below may be far off, and count as no values. In our tests, crystals that were too anharmonic mostly came out at 0.4 to 0.9 times their measured conductivities, but CuI at 4 times. The force constants were fitted to the forces in 70 randomly displaced supercells, with Born charges found by perturbation theory with r²SCAN.", "By direction, the solution came to 1.67 W/(m K) along a, 2.31 along b and 2.89 along c.", "The heat capacity is 2.97 MJ/(m³ K). In displacements as large as classical thermal motion's, the cubic forces are 26% of the harmonic ones. The strongest bonds set that figure, which says little of a loosely held atom. Over all the modes, most of which carry little heat, the phonons' widths are on average 87.2% of their frequencies, and would be 19.3% without four-phonon scattering. Four-phonon collisions make 88% of the scattering of those that carry the heat.", "Half of the heat is carried by phonons below 43 cm⁻¹, and nine tenths below 815, in a spectrum that reaches 3698 and whose widest gap runs from 1599 to 3554. Half is carried by free paths of over 0.13 nm, in modes that hold 0.53% of the heat capacity. Half is carried by phonons that are faster than 1.9 km/s, and half by those that live longer than 0.08 ps. These medians follow whichever modes still carry the heat, so more scattering can raise them.", "By frequency, in steps of 100 cm⁻¹ from zero, the shares of the heat are 64, 14, 4, 1, 1, 1, 1, 0 and 14%, with 1% above 900. By branch, counted from the lowest at each wavevector, the first 6 carry 38, 14, 4, 1, 1 and 0%, and the other 114 together 42%.", "These are the 8 modes with the largest shares of the heat on this mesh of 105 wavevectors, each with its number of equivalent wavevectors, its frequency, speed and lifetime, and their joint share: branch 1 at q = (0, 1/5, 1/7), ×4, 29 cm⁻¹, 2.3 km/s, 0.55 ps, 13.5%; branch 1 at q = (0, 0, 1/7), ×2, 21 cm⁻¹, 2.2 km/s, 0.44 ps, 6.1%; branch 1 at q = (1/3, 1/5, 1/7), ×8, 35 cm⁻¹, 2.2 km/s, 0.08 ps, 3.6%; branch 1 at q = (1/3, 0, 0), ×2, 23 cm⁻¹, 2.0 km/s, 0.25 ps, 3.5%; branch 1 at q = (1/3, 1/5, 0), ×4, 26 cm⁻¹, 1.9 km/s, 0.17 ps, 3.1%; branch 2 at q = (0, 0, 1/7), ×2, 26 cm⁻¹, 2.7 km/s, 0.14 ps, 3.0%; branch 1 at q = (0, 1/5, 0), ×2, 20 cm⁻¹, 2.4 km/s, 0.23 ps, 3.0%; branch 2 at q = (0, 1/5, 1/7), ×4, 31 cm⁻¹, 2.7 km/s, 0.08 ps, 2.8%. The modes nearest Γ also stand for the longer waves that the mesh misses, so their shares, and those of the lowest frequencies, depend on the mesh. The four-phonon rates are sampled at random, so the lifetime and share of a mode that is scattered mostly that way can be far off.", "It would be 8% higher without four-phonon scattering, the same with one isotope of each element, and the same by relaxation times, which treat every collision as resisting the flow. Tunnelling between modes gives 100% of it, or 2.3 W/(m K), which is left out of the shares of the heat above. In grains of 100 nm, whose walls scatter every phonon, it is 2.29 W/(m K), or 100% as much. That includes 2.3 W/(m K) of tunnelling, which was calculated again with the walls' scattering added to the modes' widths. Of the heat in those grains, tunnelling aside, half is carried below 43 cm⁻¹ and nine tenths below 815, and the lowest three branches carry 56%. With tunnelling, the conductivity within such a grain is 1.67 W/(m K) along a, 2.31 along b and 2.89 along c. Tunnelling isn't calculated again for the mean values without four-phonon scattering and with one isotope of each element, but is held at 2.3 W/(m K).", "By the fitted force constants, the lowest optical mode at Γ is 43 cm⁻¹, with 37% of its kinetic energy on O (16% on O5), 31% on As and 29% on Zn; and the lowest mode of the waves that double the cell, at q = (1/2, 0, 0), is 31 cm⁻¹, with 35% of its kinetic energy on O, 31% on As and 29% on Zn. Under 40 cm⁻¹ the fit can be off by tens of cm⁻¹, and can hide a weak instability. A mode can be low because its atoms are heavy, so these shares needn't show which atom is held most loosely.", "At 600 K its phonons are strongly damped. Heat then also shifts their frequencies, which is left out, and can change the value by a third or more. The widths and the four-phonon share may be too high, and the conductivity too low, since the crystal has stiff bonds, with phonons up to 3698 cm⁻¹, and where such bonds swing, as in a molecular ion, this method can overstate four-phonon scattering. Hydrogen's zero-point motion is large, and its effect on the force constants is left out. In our test, r²SCAN gave LiH 1.5 times its measured conductivity, and NaH 3 times a pressed pellet's.", "A separate calculation of its harmonic spectrum, by frozen waves, found no imaginary mode at its own wavevectors."]}, "run_times": {"this_property": ["Drawing of randomly displaced supercells: 6 s on 4 vCPUs (AMD EPYC).", "r²SCAN single point, 74 runs: from 4 s (120 atoms, 2 k-points) to 79 s (200 atoms, 6 k-points) on 16 vCPUs, summing to 29 min.", "r²SCAN DFPT permittivity and Born charges with their ground state (40 atoms, 24 k-points, further k-points of its own for the field's response): 41 s on 16 vCPUs (Intel Xeon).", "phono3py and FourPhonon, phonon Boltzmann transport with three-phonon scattering and randomly sampled four-phonon processes, after a fit of force constants to given forces (40 atoms, 105 three-phonon q-points): 12 min on 16 vCPUs (AMD EPYC).", "Together these used 11 vCPU-hours."]}}